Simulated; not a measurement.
{"formula": "CuAlTeSe", "space_group": "Cc", "property": "point defect", "of": {"defect": "Cu vacancy"}, "method": {"name": "DD-RSH-CAM supercell at one k-point, with the atoms held where r²SCAN left them after a search in PBEsol, and corrected for its size", "program": "VASP 6.6.1, with our DFT code for the band gap and the permittivities, and pydefect 0.10.1 for the correction"}, "notes": ["Charges from +1 to −1 were calculated, in a supercell of 48 atoms whose images lie 10.8 Å apart. There, at one mean-value k-point, away from Γ, VASP relaxed six defect structures with PBEsol, and then, with r²SCAN, the best at each charge that the defect held. A relaxation stops, often at its first step in the second functional, once it is predicted to gain under 4 meV more in the first or 8 meV in the second, and that gain is counted. One that runs out of steps may have up to 50 meV left. The size correction (after Kumagai and Oba) uses a static permittivity of 9.6 to 9.9 by axis.", "A shallow level's depth isn't the hybrid's own, since the model takes its mass and permittivity from the study in r²SCAN.", "The remaining notes are on the crystal's structure and ground state.", "r²SCAN puts Cu's and Ag's filled d levels too high, so such a compound's gap is typically 0.6 to 1.1 eV too narrow, and can close."], "caution": "Some of these results are doubtful; see the notes after them.", "values": {"host_band_gap_eV": 2.72, "stable_charges": [0, -1], "transition_levels": [{"charges": "0/-1", "above_valence_band_eV": 0.07, "below_conduction_band_eV": 2.65, "kind": "shallow acceptor"}]}, "structure": {"cell": {"a": 8.228, "b": 8.225, "c": 7.037, "beta": 124.99}, "sites": [["Cu", "4a", 0, 0.1375, 0], ["Al", "4a", 0.0245, 0.3869, 0.499], ["Te", "4a", 0.1355, 0.1218, 0.7498], ["Se", "4a", 0.1385, 0.3758, 0.2491]], "relaxed_in": "r²SCAN", "starting_structure": "a calculated one from the Open Quantum Materials Database"}, "ground_state": {"method": "r²SCAN", "program": "our DFT code", "energy_above_hull_meV_per_atom": 16, "magnetic_order": "none"}, "notes_on_the_results": {"notes": ["VASP then ran DD-RSH-CAM on two of the defect's structures and on the perfect cell, with the atoms held. Those are the states that were stable in r²SCAN or might become so, and the hybrid hasn't tested any other charge. The valence-band top is the perfect cell's highest level, moved by r²SCAN's step from its k-point to the true top, and the gap of 2.7 eV is DD-RSH-CAM's by our DFT code. These values leave out spin–orbit coupling, which narrows the ground state's gap by 0.05 eV. DD-RSH-CAM's share of exact exchange falls from 100% at short range to 13% at long range, which is the inverse of the crystal's electronic permittivity, and is half way between at 0.4 Å. In our tests DD-RSH-CAM gives Cu₂O its measured gap, but makes those of CuCl, CuBr and CuI 0.5 to 0.8 eV too wide.", "As the Fermi level rises through the gap, the defect's charge goes from 0 to −1. (0/−1) is shallow: no deeper state of its hole was found, and a hydrogen-like model with a calculated band mass of 0.47 free-electron masses binds it by roughly 0.068 eV. No positive state was found to be stable in the gap.", "Counting from the valence-band top, the study from r²SCAN's energies, in HSE06's gap of 2.2 eV, has (0/−1) shallow, about 0.068 eV from the valence-band top by a hydrogen-like model.", "At a charge of −1, its 2 nearest Se (at first 2.44 Å away) move about 0.05 Å inwards, and its 2 nearest Te (at first 2.57 Å away) move about 0.15 Å inwards.", "In DD-RSH-CAM some of the charge is in a band at a charge of 0, so that state is left out.", "These further numbers aren't settled. A state at a charge of 0 isn't counted, since some of the charge is in a band. If it is counted, then by DD-RSH-CAM's own states, at 0 and −1, (0/−1) lies 0.14 eV above the valence-band top. The energy of so spread a hole depends on the cell. At its one k-point, the perfect crystal's highest filled level lies 0.23 eV below the valence-band top, and the hole gains up to 0.22 eV by exchange with itself."], "on_the_method": {"known_error": "This sort of defect wasn't checked systematically, but donors' levels deeper than 0.1 eV were 0.4 eV from measured ones on average, and anion vacancies' 0.2 eV."}}, "run_times": {"this_property": ["Our DFT code, r²SCAN DFPT permittivity and Born charges with their ground state (8 atoms, 75 k-points, 320-point k-mesh for the density and further k-points of its own for the field's response): 65 s on 16 vCPUs (AMD EPYC).", "Our DFT code, RPA@r²SCAN dielectric matrix at one q-point with its ground state (8 atoms, 4 k-points, 814 empty bands, 150 eV screening cutoff): 33 s on 16 vCPUs (Intel Xeon).", "Our DFT code, DD-RSH-CAM single point (8 atoms, 60 k-points): 2.3 min on 16 vCPUs (Intel Xeon).", "Our DFT code, DD-RSH-CAM's screened stand-in single point with band energies (8 atoms, 60 k-points, bands at 3 k-points): 4.9 min on 16 vCPUs (Intel Xeon).", "Our DFT code, r²SCAN single point (8 atoms, 60 k-points): 10 s on 4 vCPUs (Intel Xeon).", "Our DFT code, HSE06 single point with band energies (8 atoms, 60 k-points, bands at 3 k-points): 89 s on 16 vCPUs (Intel Xeon).", "Our DFT code, r²SCAN single point with band energies (8 atoms, 100 k-points, bands at 4 k-points): 20 s on 4 vCPUs (Intel Xeon).", "Our DFT code, r²SCAN DFPT Γ-point phonons, permittivity and Born charges with their ground state (8 atoms, 75 k-points, 320-point k-mesh for the density and further k-points of its own for the field's response): 83 s on 16 vCPUs (AMD EPYC).", "pydefect, finite-size charge corrections, 6 runs: 2 to 3 s each on 4 vCPUs, summing to 13 s.", "Its runs, timed or not, include those on the perfect crystal, and the semilocal search for the defect's structures."]}}